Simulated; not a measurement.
{"formula": "Li2Th(AsO4)2", "space_group": "P2_1/c", "property": "band gap", "method": {"name": "HSE06, without phonons or spin–orbit coupling, but for the values that name the coupling", "program": "dft"}, "notes": ["The change that spin–orbit coupling makes to the gap is from HSE06 made self-consistent with it."], "structure": {"cell": {"a": 9.069, "b": 13.746, "c": 5.65, "beta": 106.06}, "sites": [["Li", "4e", 0.1047, 0.2473, 0.413], ["Li", "4e", 0.2354, 0.0652, 0.7108], ["Th", "4e", 0.3742, 0.6347, 0.5676], ["As", "4e", 0.1387, 0.6224, 0.9082], ["As", "4e", 0.3737, 0.1337, 0.2753], ["O", "4e", 0.047, 0.1473, 0.6373], ["O", "4e", 0.1867, 0.5485, 0.704], ["O", "4e", 0.2033, 0.1853, 0.2047], ["O", "4e", 0.2171, 0.5754, 0.192], ["O", "4e", 0.2298, 0.7254, 0.8497], ["O", "4e", 0.3965, 0.0549, 0.0526], ["O", "4e", 0.4225, 0.0916, 0.5669], ["O", "4e", 0.5096, 0.2149, 0.2369]], "relaxed_in": "r²SCAN", "starting_structure": "a measured one from the Crystallography Open Database"}, "values": {"band_gap_eV": 6.25, "gap_type": "direct", "valence_top_at": "Γ", "conduction_bottom_at": "Γ", "least_direct_gap_eV": 6.25, "band_gap_with_spin_orbit_eV": 6.23, "least_direct_gap_with_spin_orbit_eV": 6.23}, "ground_state": {"method": "r²SCAN", "program": "dft", "energy_above_hull_meV_per_atom": 1, "band_gap_eV": 5.04, "band_gap_with_spin_orbit_eV": 5.03, "magnetic_order": "none"}, "notes_on_the_results": {"on_the_method": {"known_error": "In our tests on 19 crystals other than halides to which it gave over 6 eV, HSE06 missed the measured gap, mostly an edge of absorption, by 0.65 eV on average, and was usually too narrow."}}, "run_times": {"this_property": ["HSE06 single point with band energies (52 atoms, 8 k-points, bands at 4 k-points): 35 s on 32 vCPUs (AMD EPYC).", "HSE06 single point (52 atoms, 6 k-points): 31 s on 16 vCPUs (AMD EPYC).", "HSE06+SOC single point (52 atoms, 6 k-points): 1.9 min on 32 vCPUs (AMD EPYC).", "Together these used 86 vCPU-minutes."]}}